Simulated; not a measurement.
{"formula": "HSO3F", "space_group": "P2_12_12_1", "property": "band gap", "method": {"name": "HSE06, without phonons or spin–orbit coupling, but for the values that name the coupling", "program": "dft", "known_error": "In our tests on crystals of molecules or rare-gas atoms, HSE06's gap was 2 to 4.6 eV narrower than our G₀W₀'s and 3.8 narrower than one measured band gap, though 0.3 above one edge of absorption."}, "values": {"band_gap_eV": 8.4, "gap_type": "direct", "valence_top_at": "Γ", "conduction_bottom_at": "Γ", "least_direct_gap_eV": 8.4, "band_gap_with_spin_orbit_eV": 8.4}, "structure": {"cell": {"a": 4.711, "b": 6.502, "c": 9.27}, "sites": [["H", "4a", 0.2068, 0.0633, 0.2979], ["S", "4a", 0.1614, 0.026, 0.5894], ["O", "4a", 0.2102, 0.9408, 0.4494], ["O", "4a", 0.2192, 0.1263, 0.1989], ["O", "4a", 0.2306, 0.2334, 0.6208], ["F", "4a", 0.1624, 0.5028, 0.8823]], "relaxed_in": "r²SCAN+rVV10", "starting_structure": "a measured one from the Crystallography Open Database"}, "ground_state": {"method": "r²SCAN+rVV10", "program": "dft", "energy_above_hull_meV_per_atom": 0, "band_gap_eV": 7.04, "magnetic_order": "none"}, "notes_on_the_results": {"notes": ["Spin–orbit coupling doesn't change the gap in r²SCAN on this structure, and so is taken not to change HSE06's.", "The remaining notes are on the crystal's structure and ground state.", "Its volume ends 7% smaller than in the measured structure from which it began. The calculation leaves out thermal and zero-point expansion."]}, "run_times": {"this_property": ["HSE06 single point with band energies (24 atoms, 16 k-points, bands at 6 k-points): 17 s on 16 vCPUs (AMD EPYC).", "r²SCAN single point, 2 runs (24 atoms): 11 s (36 k-points) and 26 s (140 k-points) on 4 vCPUs (Intel Xeon).", "r²SCAN single point with band energies (24 atoms, 36 k-points, bands at 69 k-points): 7 s on 16 vCPUs (AMD EPYC).", "r²SCAN single point with band energies (24 atoms, 36 k-points, bands at 21 k-points): 16 s on 4 vCPUs (Intel Xeon).", "r²SCAN+SOC single point with band energies (24 atoms, 36 k-points, with a search for the band edges over many further k-points): 52 s on 16 vCPUs (AMD EPYC).", "Together these used 24 vCPU-minutes.", "Of these, the runs added for a study of the band edges with spin–orbit coupling (methods run: r²SCAN, r²SCAN+SOC) used 19 vCPU-minutes.", "A calculation may also rest on runs that weren't added for it."]}}